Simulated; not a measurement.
{"formula": "MnCo4Al5", "space_group": "P4/mmm", "property": "vacancy", "of": {"defect": "Al vacancy", "site": ["Al", "2h", 0.5, 0.5, 0.1136], "ends_as": "Co on Al's site beside a vacancy of Co", "charge": 0}, "method": {"name": "r²SCAN supercell, relaxed in a fixed cell", "program": "dft", "known_error": "In 25 pure metals the vacancy's energy was 0.3 eV from the measured one on average and up to 1.1 eV off; no alloy or metallic compound was checked, and of magnetic compounds only two oxides, whose O vacancies were 0.3 and 0.9 eV too high."}, "notes": ["It is in an antiferromagnetic supercell of 160 atoms that repeats every 8.1 Å.", "In the compound the chemical potential of Al is at most its element's, and wherever it is lower, the vacancy costs less by as much.", "An element's sites are numbered in the order in which the structure lists them.", "The remaining notes are on the crystal's structure and ground state.", "r²SCAN puts the magnetic metals Cr, Fe and Co too low in energy beside many of their compounds, so one that has been made can seem unstable, most of all where that element is among its competing phases.", "r²SCAN can give a metal moments that are too large, or that the real one lacks, and can choose the wrong order."], "values": {"formation_energy_with_its_atom_put_in_its_element_eV": 2.37, "the_same_with_no_atom_moved_eV": 3.14, "element_as": "fcc Al (space group Fm-3m)", "change_of_net_moment_muB": 3.7}, "structure": {"cell": {"a": 2.855, "c": 14.416}, "sites": [["Mn", "1a", 0, 0, 0], ["Co", "2g", 0, 0, 0.2081], ["Co", "2g", 0, 0, 0.403], ["Al", "1d", 0.5, 0.5, 0.5], ["Al", "2h", 0.5, 0.5, 0.1136], ["Al", "2h", 0.5, 0.5, 0.306]], "relaxed_in": "r²SCAN", "starting_structure": "a calculated one from the Alexandria database"}, "ground_state": {"method": "r²SCAN", "program": "dft", "energy_above_hull_meV_per_atom": 10, "magnetic_order": "antiferromagnetic"}, "notes_on_the_results": {"notes": ["Of the sites that DFT relaxed, the cheapest is Al2.", "Relaxing moves the nearest atoms: 4 Co by between 2.30 Å inwards and 0.02 Å outwards; 4 Mn by 0.01 Å inwards on average; 5 Al by 0.06 Å inwards on average. One Co atom moves into the empty site and leaves its own, so the defect is an antisite beside a vacancy of Co. The distances that shorten by 0.4 Å or more, to under 3.6 Å, are 2 Co–Mn from 4.14 to 2.50 Å, 1 Co–Mn from 3.00 to 2.50 Å, 1 Co–Mn from 5.03 to 2.54 Å, 1 Co–Co from 4.04 to 2.53 Å, 2 Al–Co from 4.71 to 2.88 Å and 1 Al–Co from 5.06 to 3.14 Å.", "A learned potential (PET-OMat) gave DFT its first guesses. It also pushed the atoms around this vacancy to look for other minima, and the lowest that it reached in that way led DFT to the form that counts. Such a search can miss a still lower one. Also relaxed: Al3 from a pushed guess, 0.64 eV higher (its largest move is Co's 2.38 Å and its shortest new contact is Co–Co at 2.39 Å); Al2 from its first guess, 0.70 eV higher (its largest move is Al's 0.06 Å); Al1, 1.41 eV higher (its largest move is Al's 0.05 Å); Al3 from its first guess, 1.45 eV higher. That comparison is only on the relaxation's coarser k-points."]}, "run_times": {"this_property": ["Choice of a supercell: 1 s on 16 vCPUs (Intel Xeon).", "The learned potential PET-OMat, relaxations of a supercell with a vacancy (159 atoms, 3 defect positions): 95 s on 16 vCPUs (Intel Xeon).", "r²SCAN relaxation in a fixed cell, 6 runs (16 k-points, spin-polarised, 4 steps): from 5.7 min to 21 min (both of those: 159 atoms) on 16 vCPUs (Intel Xeon), summing to 63 min.", "r²SCAN single point, 5 runs (spin-polarised): from 37 s (20 atoms, 576 k-points) to 48 min (159 atoms, 72 k-points) on 16 vCPUs (Intel Xeon), summing to 80 min.", "r²SCAN single point (20 atoms, 128 k-points, spin-polarised): 32 s on 4 vCPUs (Intel Xeon).", "Together these used 38 vCPU-hours.", "Its runs, timed or not, include those on the perfect crystal, but not any shared ones behind its element's energy."]}}